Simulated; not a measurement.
{"material": "amorphous Bi₆₄Ba₃₆ oxide", "family": "optical oxide films and glasses", "design": {"base": "Bi", "second": "Ba", "second_percent": 36, "third": null, "third_percent": 0, "fourth": null, "fourth_percent": 0}, "nominal_atomic_percent": {"Ba": 15.52, "Bi": 27.59, "O": 56.9}, "method": "One cell of this glass, which learned potentials quenched from the melt and DFT then relaxed. One cell's values scatter about the glass's. Springs kept the hot anions from pairing. So fast a quench leaves more disorder than a real glass has, and the composition may really crystallise or unmix. VASP then calculated the cells in r²SCAN+rVV10 at one k-point, without spin. A cell counts as relaxed if no force is over 0.15 eV/Å. A learned potential proposes how the ions follow a strain or a field, and directions in which it slides are pinned. That can leave one cell's modulus a fifth too high. The moduli are Voigt's averages, an upper bound. Neighbours are counted within 1.32 times the cation's usual distance to its three nearest anions, and their means are over the cations. The mean bond length averages each kind of bond's median. The formation energy is from the elements' crystals and molecules, whose runs had their own cutoff and k-meshes, with no correction. The electrons' responses are plain r²SCAN's. ε∞ and the Born charges are from our DFT code, by perturbation theory on a 3×3×3 mesh, and the ions' part of κ from its r²SCAN+rVV10 forces at one k-point. For the charges and the ions' part, our DFT code first relaxed each cell's atoms and volume again, in r²SCAN+rVV10. ε∞, the other values and any relaxed structure shown are of the cells as VASP had relaxed them. The spectrum is VASP's, of independent electrons on a 2×2×2 mesh, with the empty bands raised by HSE06's shift. Tauc's line is fitted where α is 30,000 to 200,000 per cm, and no gap is given where it ends well below the cells' lowest transitions. The index is at 633 nm, from our DFT code's ε∞, with that spectrum's dispersion.", "check_against_measurements": {"summary": "Against measurements on dense films and bulk glasses of oxides and oxynitrides, this method's mean error, and its root-mean-square error in a change, were: density 1% low and 5% (45 cases); Young's modulus 18% low and 21% (29 cases); index 1% high and 3% (34 cases); dielectric constant κ 3% low and 37% (76 cases); Tauc gap 13% low and 23% (31 cases, and 1 with no value). Over amorphous materials of all sorts, they were 1% high and 2% for 50 bond lengths, and 1% high and 13% for 53 coordination numbers. No formation energy or thermal conductivity was compared. Those cases had ε∞, the Born charges and the forces from VASP, so the index and κ with our DFT code's haven't been compared with measurements.", "properties": {"density": {"bar": "met", "least_change_taken_as_resolved": "12%"}, "Young's modulus": {"bar": "missed, with an error in a change of 21% (23% among films), against a bar of 11% and 64% for predicting no change", "least_change_taken_as_resolved": "26%"}, "refractive index": {"bar": "missed, with an error in a change of 4.1% among films, against a bar of 3.5% and 19% for predicting no change", "least_change_taken_as_resolved": "7%"}, "dielectric constant κ": {"bar": "missed, with an error in a change of 37% (45% among films), against a bar of 15% and 90% for predicting no change", "least_change_taken_as_resolved": "57%"}, "Tauc gap": {"bar": "missed, with an error in a change of 23%, against a bar of 9% and 39% for predicting no change", "least_change_taken_as_resolved": "26%"}, "mean bond length": {"bar": "missed, with an error in a change of 2.7% among films, against a bar of 2% and 22% for predicting no change", "least_change_taken_as_resolved": "4%"}, "mean coordination number": {"bar": "missed, with an error in a change of 13% (15% among films), against a bar of 10% and 69% for predicting no change", "least_change_taken_as_resolved": "17%"}}}, "atoms_in_the_cell": {"Ba": 15, "Bi": 28, "O": 57}, "density_g_per_cm3": 7.369, "youngs_modulus_gpa": null, "mean_coordination": 5.047, "mean_bond_length_angstrom": 2.477, "formation_energy_ev_per_atom": -1.809, "static_dielectric_constant": 18.384, "refractive_index": 2.251, "tauc_gap_ev": 2.765, "bulk_modulus_gpa": null, "shear_modulus_gpa": null, "electronic_dielectric_constant": 4.687, "hse06_gap_between_levels_at_gamma_ev": 3.08, "failures": [], "structure_from_the_learned_potential": {"cubic_cell_side_angstrom": 12.968, "positions_angstrom": {"Ba": [[9.324, 4.173, 0.999], [8.806, 0.691, 12.744], [9.327, 2.553, 8.554], [1.156, 5.826, 11.012], [5.106, 0.183, 10.237], [5.229, 7.759, 9.616], [12.948, 12.584, 10.471], [7.776, 6.068, 6.966], [3.623, 12.021, 4.318], [0.197, 5.674, 1.815], [2.833, 9.632, 11.454], [2.805, 3.594, 4.456], [4.326, 7.652, 5.169], [11.577, 6.167, 5.71], [6.822, 10.802, 2.516]], "Bi": [[12.226, 8.718, 11.872], [11.58, 2.991, 11.702], [12.138, 12.931, 6.979], [7.467, 10.132, 11.272], [2.358, 1.145, 7.441], [9.596, 9.686, 5.152], [8.676, 6.972, 3.16], [10.216, 5.863, 10.101], [6.007, 1.542, 6.811], [10.815, 2.703, 5.054], [7.48, 3.601, 4.369], [0.696, 9.123, 4.889], [4.012, 5.123, 1.068], [2.539, 12.668, 0.593], [12.567, 1.407, 2.09], [9.378, 12.068, 9.379], [10.767, 8.898, 8.324], [3.74, 4.577, 8.049], [0.134, 3.615, 8.189], [6.669, 10.158, 6.982], [6.666, 4.425, 10.496], [3.269, 10.748, 7.775], [5.51, 1.871, 1.911], [2.843, 8.66, 1.932], [1.04, 7.874, 8.239], [6.006, 7.671, 0.387], [2.563, 2.587, 11.821], [9.906, 10.158, 1.065]], "O": [[5.523, 9.151, 12.021], [11.255, 11.669, 8.428], [2.001, 8.278, 6.328], [10.336, 5.783, 2.847], [2.635, 9.531, 3.86], [10.154, 0.661, 10.417], [6.139, 8.176, 7.157], [6.973, 3.379, 6.382], [0.604, 5.88, 7.864], [2.716, 12.434, 11.544], [1.318, 3.242, 10.31], [8.04, 9.502, 0.254], [3.843, 5.359, 6.18], [0.772, 3.038, 2.413], [11.905, 4.859, 12.531], [0.376, 10.109, 10.87], [2.416, 4.488, 12.872], [2.579, 10.607, 0.988], [6.869, 1.411, 8.649], [9.664, 10.784, 11.018], [0.258, 7.387, 3.942], [0.508, 0.302, 0.437], [0.855, 7.759, 12.778], [12.118, 7.381, 10.243], [4.966, 8.784, 2.152], [4.544, 10.423, 9.369], [2.396, 1.006, 5.379], [6.591, 6.257, 11.485], [5.412, 2.993, 3.704], [5.487, 12.965, 2.808], [8.358, 4.922, 9.289], [2.703, 7.499, 9.463], [12.364, 1.491, 8.385], [7.174, 5.641, 4.299], [10.134, 6.83, 8.189], [9.301, 9.207, 2.836], [4.653, 10.453, 6.108], [7.467, 10.112, 5.009], [4.253, 2.635, 7.273], [9.015, 9.531, 7.274], [9.59, 4.177, 5.784], [3.99, 12.79, 7.724], [1.194, 12.319, 7.89], [6.966, 12.067, 11.688], [4.372, 2.739, 10.918], [9.068, 11.897, 1.609], [11.739, 8.724, 6.477], [12.472, 3.554, 6.018], [9.53, 3.363, 11.593], [3.999, 6.981, 0.06], [9.285, 7.593, 5.073], [11.067, 2.205, 0.856], [11.392, 4.204, 9.404], [2.885, 5.725, 2.654], [5.612, 5.24, 8.801], [7.455, 2.328, 1.426], [10.27, 1.239, 6.43]]}}, "structure_relaxed_by_dft": {"cubic_cell_side_angstrom": 12.574, "positions_angstrom": {"Ba": [[8.643, 4.563, 0.638], [8.197, 0.834, 12.516], [9.179, 2.5, 7.882], [1.195, 5.341, 10.662], [5.007, 12.477, 10.26], [5.279, 7.374, 9.515], [12.468, 12.123, 10.024], [7.485, 5.828, 6.602], [3.933, 11.839, 4.155], [12.461, 5.132, 1.681], [2.996, 9.163, 11.326], [2.526, 3.41, 4.377], [4.193, 7.64, 4.884], [11.362, 6.382, 5.48], [6.781, 10.379, 2.224]], "Bi": [[12.078, 8.451, 11.559], [10.953, 2.787, 11.251], [11.738, 12.558, 6.418], [7.758, 9.334, 10.977], [2.26, 1.117, 7.336], [9.243, 9.747, 5.096], [8.482, 6.911, 3.131], [9.952, 5.843, 9.709], [5.822, 1.403, 6.75], [10.627, 3.074, 4.627], [7.152, 3.188, 3.967], [0.684, 9.529, 4.733], [3.754, 5.048, 1.211], [1.774, 11.787, 0.956], [11.634, 1.155, 2.027], [8.868, 11.846, 9.178], [10.558, 9.013, 8.097], [3.595, 4.599, 7.793], [0.182, 3.602, 7.763], [6.351, 9.958, 6.921], [6.759, 4.008, 10.139], [3.047, 10.361, 7.78], [4.947, 1.911, 1.562], [1.998, 8.18, 1.975], [0.994, 7.74, 8.138], [5.919, 7.342, 0.675], [2.315, 2.088, 11.937], [10.189, 10.13, 1.276]], "O": [[5.741, 9.048, 12.049], [10.739, 11.47, 7.901], [1.787, 8.291, 5.995], [10.124, 5.635, 2.899], [2.487, 9.82, 3.45], [9.947, 0.551, 10.393], [5.905, 7.944, 7.04], [7.0, 3.061, 6.13], [0.551, 5.796, 7.47], [2.554, 11.911, 11.604], [1.605, 2.64, 10.077], [8.521, 9.131, 0.338], [3.785, 5.265, 5.881], [0.492, 2.62, 2.318], [11.259, 4.753, 12.001], [0.678, 9.589, 10.278], [2.221, 4.178, 0.119], [1.095, 9.84, 0.706], [6.735, 1.34, 8.605], [9.73, 10.113, 10.164], [0.316, 7.937, 3.32], [12.502, 0.093, 0.345], [0.9, 7.202, 12.574], [11.98, 7.081, 9.915], [5.091, 8.262, 2.368], [4.518, 9.961, 9.292], [2.433, 0.903, 5.26], [6.911, 5.75, 11.319], [5.15, 2.557, 3.773], [5.509, 12.509, 1.835], [8.23, 4.731, 8.811], [2.705, 7.112, 9.208], [11.887, 1.531, 7.85], [7.033, 5.294, 3.868], [9.901, 6.874, 7.866], [9.421, 9.081, 2.911], [4.294, 10.187, 6.052], [6.985, 10.006, 4.869], [4.128, 2.574, 7.212], [8.661, 9.508, 7.268], [9.732, 4.32, 5.975], [3.848, 12.386, 7.882], [1.106, 11.825, 7.529], [7.345, 11.389, 10.942], [4.437, 2.045, 11.762], [9.079, 11.788, 1.68], [11.286, 8.951, 5.975], [12.506, 3.568, 5.567], [8.873, 3.178, 11.109], [3.977, 6.739, 12.486], [8.893, 7.589, 5.066], [10.339, 2.287, 0.821], [11.109, 4.099, 9.107], [2.43, 5.749, 2.645], [5.495, 5.044, 8.552], [6.835, 2.746, 1.288], [10.072, 1.306, 5.636]]}}, "notes_on_the_results": {"why_null": "Values of youngs_modulus_gpa, bulk_modulus_gpa and shear_modulus_gpa that aren't known to be sound are left out."}, "run_times": ["r²SCAN response to a field in our DFT code, 4 runs (100 to 102 atoms): 45 to 55 s each on one H100.", "r²SCAN+rVV10 relaxation in our DFT code, 2 runs (100 to 102 atoms): 89 to 513 s each on 8 vCPUs (AMD EPYC, Intel Xeon).", "r²SCAN+rVV10 force constants in our DFT code, along moves proposed by the learned potential PET-MAD-S 1.6, 2 runs (100 to 102 atoms): 488 to 627 s each on 8 vCPUs (Intel Xeon)."]}